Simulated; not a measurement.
{"material": "amorphous ZrO₂ on GaAs", "family": "amorphous insulators on silicon, germanium and other cubic channels", "design": {"channel": "GaAs", "host": "Zr", "guest": null, "share": 0.5, "nitrogen": 0}, "what": "one periodic stack of amorphous ZrO₂ and GaAs(001), with two interfaces", "formula": "Ga48Zr42As40O96", "method": "A stack is periodic, with two abrupt interfaces on GaAs(001), and has no native oxide, interlayer, hydrogen or fixed charge. Both of the channel's faces end in Ga. The insulator has just enough extra anions to take the electrons of the faces' cut bonds. The insulator was melted and quenched between the faces by the learned potential PET-MAD, with every mass set to 25 u, under restraints that keep the channel whole, its back bonds free of anions, the anions apart and the film unpolarised. Then r²SCAN relaxed it for up to about eight steps at one k-point, with the channel's inner planes held, and lined up the two sides by the potentials at their atoms. The insulator's edges are medians over 6 cells of the glass alone, which PET-MAD quenched and r²SCAN relaxed. They are from PBE0 with 1/ε∞ of exact exchange, in one snapshot of PET-MAD's zero-point and 300 K vibrations. The channel's edges are HSE06's at r²SCAN's lattice, with the valence edge raised as spin–orbit coupling raises r²SCAN's. The code is our DFT code, but for the channel's lattice and spin–orbit shift and the glass's ε∞, which are VASP's.", "check_against_measurements": {"summary": "This method failed its check, against internal photoemission from one group on 12 channels and photoemission from seven groups on silicon. Between channels, a change in the insulator's conduction edge over the channel's valence edge was 0.68 eV off (root mean square), where 0.5 was allowed and predicting no change gives 0.70. A change of insulator was 0.69 eV off for electrons, against 0.64, and 0.87 for holes, against 0.92. Without silica, both were about twice as far off as predicting no change. Against internal photoemission, the conduction edges of insulators other than silica lay 0.5 eV too low on silicon, on average, and 0.5 eV too high on germanium. Barriers for holes were 0.7 eV too high on average, and Al₂O₃'s and HfO₂'s on silicon 0.9 to 2.3 eV too high. Nine of the alloy channels weren't compared, SiGe among them. The channel's gap, which the barrier for electrons subtracts, is unchecked, as are the density, the permittivity and the bonds.", "properties": {}}, "caveats": ["The potential feels no long-range field, and it sets where the ions near the interface end up, and so the interface's dipole. Melting eight pairs again in r²SCAN moved their mean barriers by up to 0.7 eV, and the standard errors leave that out.", "A stack has a gap if r²SCAN gives it over 0.3 eV at its one k-point. The others are averaged in, and the mean is unsound if they are the majority.", "By our own rule, a cell is partly crystallised if its cations' strongest Bragg peak is over half a perfect crystal's. Glassy ones have 0.15 to 0.4 of it, and some lie between.", "The hybrid's gaps of these glasses can miss those of real films by about 2 eV either way. Silica's is 9.9 eV against a measured 8.9 (Afanas'ev and Stesmans, 2000)."], "this_stack": {"electron_barrier_ev": 1.451, "hole_barrier_ev": 2.765, "r2scan_gap_at_one_k_point_ev": 1.679}, "mean_of_all_stacks": {"electron_barrier_ev": 1.472, "hole_barrier_ev": 2.744, "percent_with_a_gap": 100.0}, "partly_crystallised": false, "strongest_bragg_peak_of_the_cations": 0.249, "mean_atom_of_the_channel_faces": {"bonds_to_insulator_anions": 2.062, "bonds_to_insulator_cations": 0.0, "bonds_along_the_face": 0.0, "share_with_under_four_bonds": 0.0}, "largest_force_left_ev_angstrom": 0.117, "quench_ps": 13.8, "structure_from_learned_potential": {"lattice_angstrom": [[11.336, 0.0, 0.0], [0.0, 11.336, 0.0], [0.0, 0.0, 30.186]], "sites_fractional": [["Ga", 0.0233, 0.0042, 0.4653], ["Ga", 0.2167, 0.2444, 0.4674], ["Ga", 0.973, 0.4969, 0.4593], ["Ga", 0.2604, 0.7831, 0.4815], ["Ga", 0.4804, 0.9992, 0.4736], ["Ga", 0.7599, 0.2758, 0.4652], ["Ga", 0.5132, 0.5458, 0.4786], ["Ga", 0.7296, 0.749, 0.4806], ["As", 0.1153, 0.3787, 0.4188], ["As", 0.3713, 0.1355, 0.426], ["As", 0.1402, 0.8757, 0.4202], ["As", 0.3688, 0.6388, 0.4301], ["As", 0.614, 0.3914, 0.426], ["As", 0.8738, 0.1247, 0.4249], ["As", 0.6219, 0.8823, 0.4292], ["As", 0.8558, 0.6418, 0.4217], ["Ga", 0.9962, 0.2459, 0.3745], ["Ga", 0.2562, 0.0049, 0.3749], ["Ga", 0.0009, 0.7528, 0.3767], ["Ga", 0.2531, 0.5054, 0.3775], ["Ga", 0.5002, 0.2562, 0.3775], ["Ga", 0.7488, 0.0001, 0.3776], ["Ga", 0.4995, 0.7522, 0.379], ["Ga", 0.7449, 0.5032, 0.3759], ["As", 0.125, 0.125, 0.3286], ["As", 0.375, 0.375, 0.3286], ["As", 0.125, 0.625, 0.3286], ["As", 0.375, 0.875, 0.3286], ["As", 0.625, 0.125, 0.3286], ["As", 0.875, 0.375, 0.3286], ["As", 0.625, 0.625, 0.3286], ["As", 0.875, 0.875, 0.3286], ["Ga", 0.0, 0.0, 0.2817], ["Ga", 0.25, 0.25, 0.2817], ["Ga", 0.0, 0.5, 0.2817], ["Ga", 0.25, 0.75, 0.2817], ["Ga", 0.5, 0.0, 0.2817], ["Ga", 0.75, 0.25, 0.2817], ["Ga", 0.5, 0.5, 0.2817], ["Ga", 0.75, 0.75, 0.2817], ["As", 0.125, 0.375, 0.2347], ["As", 0.375, 0.125, 0.2347], ["As", 0.125, 0.875, 0.2347], ["As", 0.375, 0.625, 0.2347], ["As", 0.625, 0.375, 0.2347], ["As", 0.875, 0.125, 0.2347], ["As", 0.625, 0.875, 0.2347], ["As", 0.875, 0.625, 0.2347], ["Ga", 0.0, 0.25, 0.1878], ["Ga", 0.25, 0.0, 0.1878], ["Ga", 0.0, 0.75, 0.1878], ["Ga", 0.25, 0.5, 0.1878], ["Ga", 0.5, 0.25, 0.1878], ["Ga", 0.75, 0.0, 0.1878], ["Ga", 0.5, 0.75, 0.1878], ["Ga", 0.75, 0.5, 0.1878], ["As", 0.125, 0.125, 0.1408], ["As", 0.375, 0.375, 0.1408], ["As", 0.125, 0.625, 0.1408], ["As", 0.375, 0.875, 0.1408], ["As", 0.625, 0.125, 0.1408], ["As", 0.875, 0.375, 0.1408], ["As", 0.625, 0.625, 0.1408], ["As", 0.875, 0.875, 0.1408], ["Ga", 0.0098, 0.9976, 0.091], ["Ga", 0.2554, 0.2418, 0.0928], ["Ga", 0.9988, 0.5011, 0.0927], ["Ga", 0.25, 0.7513, 0.0946], ["Ga", 0.506, 0.9944, 0.0935], ["Ga", 0.7541, 0.2501, 0.0909], ["Ga", 0.5045, 0.4946, 0.0922], ["Ga", 0.7611, 0.74, 0.0954], ["As", 0.1352, 0.3734, 0.0479], ["As", 0.3834, 0.1132, 0.0425], ["As", 0.1463, 0.874, 0.0396], ["As", 0.3711, 0.6203, 0.0503], ["As", 0.631, 0.3779, 0.039], ["As", 0.8888, 0.1278, 0.0442], ["As", 0.6336, 0.8595, 0.0496], ["As", 0.8671, 0.6153, 0.0445], ["Ga", 0.0038, 0.2737, 0.9983], ["Ga", 0.3258, 0.9478, 0.9917], ["Ga", 0.0198, 0.7267, 0.0056], ["Ga", 0.2381, 0.5143, 0.0005], ["Ga", 0.5227, 0.2254, 0.9972], ["Ga", 0.7493, 0.9984, 0.007], ["Ga", 0.5091, 0.724, 0.0048], ["Ga", 0.7092, 0.5035, 0.9753], ["O", 0.5657, 0.9898, 0.8905], ["Zr", 0.0006, 0.7277, 0.5306], ["O", 0.0354, 0.729, 0.5959], ["Zr", 0.1075, 0.0027, 0.631], ["O", 0.6639, 0.4388, 0.7163], ["Zr", 0.0749, 0.825, 0.8867], ["O", 0.2217, 0.3148, 0.5246], ["Zr", 0.0477, 0.7127, 0.7169], ["O", 0.2305, 0.0558, 0.6825], ["O", 0.023, 0.0718, 0.7609], ["O", 0.4319, 0.8081, 0.7426], ["Zr", 0.2154, 0.4599, 0.6645], ["Zr", 0.339, 0.4104, 0.5626], ["O", 0.4649, 0.2897, 0.56], ["Zr", 0.7762, 0.8029, 0.6837], ["Zr", 0.7924, 0.7841, 0.9229], ["Zr", 0.7332, 0.3726, 0.8635], ["O", 0.1993, 0.767, 0.7492], ["O", 0.0693, 0.1946, 0.9496], ["Zr", 0.2756, 0.8865, 0.7071], ["O", 0.1705, 0.432, 0.8042], ["O", 0.2467, 0.9107, 0.6008], ["Zr", 0.091, 0.1983, 0.7207], ["O", 0.9037, 0.5542, 0.5652], ["Zr", 0.4184, 0.9235, 0.5693], ["Zr", 0.5927, 0.8582, 0.772], ["O", 0.783, 0.2655, 0.8074], ["Zr", 0.63, 0.1095, 0.6804], ["Zr", 0.9669, 0.5714, 0.6281], ["O", 0.7688, 0.9499, 0.9475], ["O", 0.2816, 0.9697, 0.7736], ["O", 0.3976, 0.4365, 0.8604], ["Zr", 0.5639, 0.6607, 0.5783], ["O", 0.6227, 0.6456, 0.5068], ["O", 0.9504, 0.296, 0.5706], ["O", 0.9683, 0.3223, 0.7384], ["O", 0.9837, 0.6677, 0.7842], ["O", 0.8079, 0.7894, 0.5336], ["O", 0.0763, 0.1624, 0.8609], ["O", 0.293, 0.26, 0.9188], ["Zr", 0.5577, 0.5904, 0.8982], ["O", 0.0984, 0.9628, 0.9206], ["Zr", 0.1363, 0.056, 0.8084], ["O", 0.6571, 0.1818, 0.7454], ["O", 0.4456, 0.5301, 0.5348], ["O", 0.8084, 0.2164, 0.8998], ["O", 0.3149, 0.1213, 0.849], ["O", 0.265, 0.8519, 0.8638], ["Zr", 0.748, 0.8889, 0.587], ["Zr", 0.4171, 0.2586, 0.8744], ["O", 0.2266, 0.2922, 0.6929], ["O", 0.3409, 0.7517, 0.6676], ["O", 0.3383, 0.3591, 0.6279], ["O", 0.582, 0.6126, 0.969], ["Zr", 0.9882, 0.5482, 0.9289], ["O", 0.8862, 0.7977, 0.869], ["O", 0.5167, 0.2235, 0.9351], ["O", 0.7546, 0.9612, 0.8022], ["Zr", 0.5936, 0.1813, 0.5718], ["O", 0.9705, 0.7586, 0.9465], ["O", 0.0491, 0.4082, 0.6409], ["O", 0.0545, 0.5977, 0.4931], ["O", 0.4041, 0.6718, 0.897], ["O", 0.9979, 0.8851, 0.5029], ["O", 0.3289, 0.5157, 0.7158], ["O", 0.5273, 0.0532, 0.5289], ["Zr", 0.8873, 0.8267, 0.7991], ["O", 0.5829, 0.8453, 0.5629], ["O", 0.4927, 0.5676, 0.7674], ["O", 0.7383, 0.2912, 0.6016], ["O", 0.9042, 0.8367, 0.7329], ["Zr", 0.2563, 0.5297, 0.8882], ["O", 0.0487, 0.8964, 0.8235], ["O", 0.8616, 0.3986, 0.4878], ["O", 0.6462, 0.1148, 0.9873], ["Zr", 0.4396, 0.8608, 0.897], ["O", 0.8286, 0.4493, 0.6474], ["Zr", 0.3489, 0.1872, 0.6494], ["O", 0.1311, 0.6305, 0.6588], ["O", 0.4478, 0.1189, 0.7059], ["O", 0.5505, 0.255, 0.6463], ["Zr", 0.9063, 0.2835, 0.6373], ["O", 0.4414, 0.0632, 0.6122], ["Zr", 0.3861, 0.1347, 0.7696], ["Zr", 0.6711, 0.574, 0.7717], ["Zr", 0.6573, 0.1138, 0.9196], ["Zr", 0.2239, 0.7231, 0.6056], ["O", 0.3126, 0.5033, 0.9482], ["Zr", 0.675, 0.1171, 0.8064], ["Zr", 0.457, 0.6443, 0.702], ["O", 0.3334, 0.9981, 0.933], ["O", 0.2145, 0.1876, 0.7706], ["Zr", 0.0906, 0.1916, 0.5555], ["O", 0.1099, 0.1301, 0.4916], ["O", 0.6788, 0.0498, 0.6141], ["O", 0.2502, 0.541, 0.599], ["O", 0.3676, 0.9001, 0.5024], ["O", 0.6032, 0.2167, 0.8586], ["O", 0.9314, 0.3844, 0.9599], ["O", 0.7224, 0.7371, 0.7949], ["Zr", 0.2041, 0.1107, 0.911], ["O", 0.0129, 0.1506, 0.6615], ["O", 0.896, 0.665, 0.6784], ["Zr", 0.7845, 0.3195, 0.7422], ["O", 0.8562, 0.9017, 0.639], ["O", 0.0143, 0.0472, 0.577], ["O", 0.6508, 0.4329, 0.9203], ["O", 0.1063, 0.4246, 0.9024], ["O", 0.5274, 0.5661, 0.6461], ["O", 0.6338, 0.7021, 0.7196], ["Zr", 0.014, 0.4866, 0.7802], ["Zr", 0.6458, 0.4184, 0.6456], ["O", 0.8971, 0.4328, 0.8711], ["O", 0.6581, 0.9408, 0.7097], ["O", 0.4329, 0.8326, 0.9691], ["O", 0.703, 0.2542, 0.5218], ["O", 0.2971, 0.6164, 0.8193], ["O", 0.8241, 0.4787, 0.7766], ["O", 0.5253, 0.029, 0.7895], ["O", 0.6257, 0.7533, 0.8991], ["O", 0.1127, 0.6466, 0.8901], ["O", 0.1928, 0.7439, 0.5346], ["O", 0.6613, 0.499, 0.582], ["O", 0.0959, 0.5888, 0.9824], ["O", 0.1144, 0.859, 0.6762], ["O", 0.2067, 0.1563, 0.6037], ["Zr", 0.3171, 0.7856, 0.8043], ["O", 0.4238, 0.2958, 0.7938], ["Zr", 0.3426, 0.4623, 0.7861], ["O", 0.0797, 0.5296, 0.7246], ["Zr", 0.9829, 0.2822, 0.8995], ["O", 0.7802, 0.2235, 0.6819], ["O", 0.4032, 0.7399, 0.5838], ["O", 0.6922, 0.7467, 0.6235], ["Zr", 0.801, 0.4086, 0.553], ["O", 0.6421, 0.5197, 0.8392], ["O", 0.483, 0.8197, 0.8272], ["O", 0.8089, 0.6017, 0.9386]]}, "structure_after_r2scan": {"lattice_angstrom": [[11.336, 0.0, 0.0], [0.0, 11.336, 0.0], [0.0, 0.0, 30.186]], "sites_fractional": [["Ga", 0.0197, 0.9999, 0.4644], ["Ga", 0.2137, 0.2401, 0.4674], ["Ga", 0.9694, 0.4925, 0.4594], ["Ga", 0.2568, 0.7799, 0.4811], ["Ga", 0.4767, 0.9955, 0.4732], ["Ga", 0.7559, 0.2713, 0.4647], ["Ga", 0.511, 0.5417, 0.4784], ["Ga", 0.7274, 0.7449, 0.4807], ["As", 0.1139, 0.3763, 0.4191], ["As", 0.3692, 0.1337, 0.4258], ["As", 0.1391, 0.8735, 0.4196], ["As", 0.3672, 0.6366, 0.4299], ["As", 0.6117, 0.3892, 0.4257], ["As", 0.8716, 0.1225, 0.4247], ["As", 0.6199, 0.8798, 0.4293], ["As", 0.8537, 0.6396, 0.4217], ["Ga", 0.9948, 0.2443, 0.3746], ["Ga", 0.2554, 0.004, 0.3748], ["Ga", 0.9994, 0.7511, 0.3769], ["Ga", 0.2521, 0.5039, 0.3777], ["Ga", 0.4987, 0.2542, 0.3772], ["Ga", 0.7467, 0.9979, 0.3775], ["Ga", 0.4983, 0.7506, 0.379], ["Ga", 0.7436, 0.5012, 0.3758], ["As", 0.125, 0.125, 0.3286], ["As", 0.375, 0.375, 0.3286], ["As", 0.125, 0.625, 0.3286], ["As", 0.375, 0.875, 0.3286], ["As", 0.625, 0.125, 0.3286], ["As", 0.875, 0.375, 0.3286], ["As", 0.625, 0.625, 0.3286], ["As", 0.875, 0.875, 0.3286], ["Ga", 0.0, 0.0, 0.2817], ["Ga", 0.25, 0.25, 0.2817], ["Ga", 0.0, 0.5, 0.2817], ["Ga", 0.25, 0.75, 0.2817], ["Ga", 0.5, 0.0, 0.2817], ["Ga", 0.75, 0.25, 0.2817], ["Ga", 0.5, 0.5, 0.2817], ["Ga", 0.75, 0.75, 0.2817], ["As", 0.125, 0.375, 0.2347], ["As", 0.375, 0.125, 0.2347], ["As", 0.125, 0.875, 0.2347], ["As", 0.375, 0.625, 0.2347], ["As", 0.625, 0.375, 0.2347], ["As", 0.875, 0.125, 0.2347], ["As", 0.625, 0.875, 0.2347], ["As", 0.875, 0.625, 0.2347], ["Ga", 0.0, 0.25, 0.1878], ["Ga", 0.25, 0.0, 0.1878], ["Ga", 0.0, 0.75, 0.1878], ["Ga", 0.25, 0.5, 0.1878], ["Ga", 0.5, 0.25, 0.1878], ["Ga", 0.75, 0.0, 0.1878], ["Ga", 0.5, 0.75, 0.1878], ["Ga", 0.75, 0.5, 0.1878], ["As", 0.125, 0.125, 0.1408], ["As", 0.375, 0.375, 0.1408], ["As", 0.125, 0.625, 0.1408], ["As", 0.375, 0.875, 0.1408], ["As", 0.625, 0.125, 0.1408], ["As", 0.875, 0.375, 0.1408], ["As", 0.625, 0.625, 0.1408], ["As", 0.875, 0.875, 0.1408], ["Ga", 0.0101, 0.9963, 0.0912], ["Ga", 0.2556, 0.2406, 0.0928], ["Ga", 0.9986, 0.5002, 0.0928], ["Ga", 0.2499, 0.7509, 0.0943], ["Ga", 0.5049, 0.9947, 0.0932], ["Ga", 0.7534, 0.2491, 0.0907], ["Ga", 0.5055, 0.4929, 0.0924], ["Ga", 0.7595, 0.7404, 0.0951], ["As", 0.1332, 0.3704, 0.0483], ["As", 0.3801, 0.1102, 0.0417], ["As", 0.1443, 0.8727, 0.0393], ["As", 0.3704, 0.6174, 0.0507], ["As", 0.6293, 0.3749, 0.0388], ["As", 0.8879, 0.1249, 0.0444], ["As", 0.6301, 0.8575, 0.0489], ["As", 0.8636, 0.6118, 0.0447], ["Ga", 0.0027, 0.2686, 0.9985], ["Ga", 0.3212, 0.9429, 0.9914], ["Ga", 0.0157, 0.7249, 0.0062], ["Ga", 0.2354, 0.5122, 0.0015], ["Ga", 0.5212, 0.2218, 0.997], ["Ga", 0.7478, 0.9965, 0.0071], ["Ga", 0.5068, 0.7197, 0.004], ["Ga", 0.7076, 0.4991, 0.9751], ["O", 0.5611, 0.9821, 0.8916], ["Zr", 0.997, 0.7234, 0.5297], ["O", 0.03, 0.7233, 0.5951], ["Zr", 0.0992, 0.9953, 0.6304], ["O", 0.6566, 0.4317, 0.7151], ["Zr", 0.0693, 0.8198, 0.8873], ["O", 0.2201, 0.3069, 0.5251], ["Zr", 0.0405, 0.706, 0.7166], ["O", 0.2201, 0.0499, 0.683], ["O", 0.013, 0.0671, 0.7611], ["O", 0.4244, 0.8014, 0.7426], ["Zr", 0.2082, 0.4531, 0.6643], ["Zr", 0.3345, 0.4066, 0.5622], ["O", 0.465, 0.2909, 0.5604], ["Zr", 0.769, 0.7976, 0.6836], ["Zr", 0.7884, 0.7785, 0.9234], ["Zr", 0.7288, 0.3652, 0.863], ["O", 0.1918, 0.7599, 0.7489], ["O", 0.067, 0.1898, 0.9496], ["Zr", 0.268, 0.8799, 0.7072], ["O", 0.1652, 0.4243, 0.8016], ["O", 0.2411, 0.9047, 0.6017], ["Zr", 0.0854, 0.1885, 0.7196], ["O", 0.899, 0.5459, 0.5648], ["Zr", 0.4127, 0.9178, 0.5688], ["Zr", 0.5855, 0.8512, 0.7723], ["O", 0.7779, 0.258, 0.8067], ["Zr", 0.6225, 0.1029, 0.6806], ["Zr", 0.9606, 0.5659, 0.6274], ["O", 0.7646, 0.9446, 0.9478], ["O", 0.2736, 0.9619, 0.7742], ["O", 0.3937, 0.4309, 0.8605], ["Zr", 0.5576, 0.6555, 0.5778], ["O", 0.6203, 0.6408, 0.5061], ["O", 0.9438, 0.2869, 0.5703], ["O", 0.9614, 0.3135, 0.737], ["O", 0.9759, 0.6588, 0.784], ["O", 0.804, 0.7839, 0.5341], ["O", 0.0714, 0.1564, 0.8609], ["O", 0.2908, 0.2548, 0.9184], ["Zr", 0.5536, 0.5833, 0.8977], ["O", 0.0966, 0.9578, 0.9205], ["Zr", 0.1265, 0.0493, 0.8079], ["O", 0.6512, 0.1745, 0.745], ["O", 0.4405, 0.5284, 0.5343], ["O", 0.8053, 0.2101, 0.8998], ["O", 0.3124, 0.115, 0.8492], ["O", 0.2596, 0.8449, 0.8637], ["Zr", 0.741, 0.8838, 0.5868], ["Zr", 0.4145, 0.2526, 0.8741], ["O", 0.2199, 0.2862, 0.6931], ["O", 0.3336, 0.7453, 0.6678], ["O", 0.3281, 0.3508, 0.627], ["O", 0.5794, 0.6071, 0.9687], ["Zr", 0.9876, 0.5422, 0.9305], ["O", 0.8816, 0.7908, 0.8693], ["O", 0.514, 0.2174, 0.9349], ["O", 0.7489, 0.9531, 0.8017], ["Zr", 0.5882, 0.1763, 0.5712], ["O", 0.967, 0.7563, 0.9471], ["O", 0.0431, 0.4019, 0.6401], ["O", 0.0518, 0.5908, 0.4938], ["O", 0.4004, 0.666, 0.897], ["O", 0.9904, 0.8794, 0.5008], ["O", 0.3219, 0.5097, 0.7156], ["O", 0.5219, 0.0492, 0.5285], ["Zr", 0.8802, 0.8177, 0.7994], ["O", 0.5772, 0.8392, 0.5615], ["O", 0.4869, 0.5603, 0.767], ["O", 0.7307, 0.2865, 0.6011], ["O", 0.8973, 0.8284, 0.733], ["Zr", 0.2534, 0.5255, 0.8887], ["O", 0.0417, 0.8894, 0.8236], ["O", 0.8562, 0.3943, 0.4872], ["O", 0.6474, 0.1151, 0.9873], ["Zr", 0.4331, 0.8553, 0.8969], ["O", 0.8223, 0.4433, 0.6467], ["Zr", 0.3415, 0.1803, 0.6491], ["O", 0.1237, 0.6242, 0.6581], ["O", 0.4395, 0.1103, 0.7061], ["O", 0.5428, 0.2481, 0.647], ["Zr", 0.8992, 0.2781, 0.6369], ["O", 0.4335, 0.0595, 0.6109], ["Zr", 0.3787, 0.1263, 0.7703], ["Zr", 0.6647, 0.5668, 0.7713], ["Zr", 0.6547, 0.1073, 0.9197], ["Zr", 0.2181, 0.7171, 0.6054], ["O", 0.3081, 0.5001, 0.9489], ["Zr", 0.6708, 0.1096, 0.8059], ["Zr", 0.4502, 0.6377, 0.7016], ["O", 0.3299, 0.9942, 0.9329], ["O", 0.2072, 0.1782, 0.7703], ["Zr", 0.0854, 0.1841, 0.5549], ["O", 0.1073, 0.125, 0.4908], ["O", 0.6704, 0.0438, 0.6136], ["O", 0.247, 0.5363, 0.5993], ["O", 0.3631, 0.8973, 0.5019], ["O", 0.6, 0.2092, 0.8583], ["O", 0.9302, 0.3791, 0.9603], ["O", 0.7151, 0.7297, 0.795], ["Zr", 0.201, 0.1063, 0.9105], ["O", 0.004, 0.1427, 0.6607], ["O", 0.8896, 0.6609, 0.677], ["Zr", 0.778, 0.312, 0.7411], ["O", 0.849, 0.8965, 0.639], ["O", 0.0105, 0.038, 0.5753], ["O", 0.6494, 0.4279, 0.9201], ["O", 0.1026, 0.4207, 0.9019], ["O", 0.5189, 0.5598, 0.6454], ["O", 0.627, 0.6959, 0.7196], ["Zr", 0.007, 0.4781, 0.7789], ["Zr", 0.6375, 0.4121, 0.6449], ["O", 0.8925, 0.4242, 0.8707], ["O", 0.6505, 0.9342, 0.7095], ["O", 0.4259, 0.8261, 0.9688], ["O", 0.6996, 0.2474, 0.5211], ["O", 0.2913, 0.6093, 0.8195], ["O", 0.817, 0.4707, 0.7755], ["O", 0.5205, 0.022, 0.7894], ["O", 0.6247, 0.7438, 0.8986], ["O", 0.1115, 0.6431, 0.8921], ["O", 0.1879, 0.742, 0.5343], ["O", 0.6566, 0.4945, 0.5818], ["O", 0.092, 0.5857, 0.9839], ["O", 0.1068, 0.8521, 0.6763], ["O", 0.1987, 0.1484, 0.6039], ["Zr", 0.3101, 0.7786, 0.8042], ["O", 0.4151, 0.2883, 0.7938], ["Zr", 0.3369, 0.4558, 0.7857], ["O", 0.0718, 0.5229, 0.7236], ["Zr", 0.9789, 0.277, 0.8995], ["O", 0.7723, 0.2169, 0.6808], ["O", 0.3975, 0.7356, 0.5839], ["O", 0.6833, 0.743, 0.6238], ["Zr", 0.7957, 0.4027, 0.5523], ["O", 0.6373, 0.5108, 0.8386], ["O", 0.4763, 0.8132, 0.8271], ["O", 0.8089, 0.5961, 0.9392]]}, "definitions": "The barrier for holes is the channel's valence edge less the insulator's, and that for electrons is the insulator's conduction edge less the channel's. By our own rule, the glass's valence edge passes over one filled level for every 20 anions, which in oxides usually puts it 0.2 to 0.7 eV under the highest, and with nitrogen can put it further. Its conduction edge passes over up to as many empty levels that are spread over fewer than ten atoms.", "run_times": ["r²SCAN and HSE06 on the channel's crystal in our DFT code (8 atoms): 46 s on 16 vCPUs (Intel Xeon).", "melt, quench and vibrations of the glass with PET-MAD, 6 runs (99 atoms): 888 to 1,535 s each on 4 vCPUs (AMD EPYC, Intel Xeon).", "r²SCAN relaxation of the glass in our DFT code, 6 runs (99 atoms): 70 to 394 s each on 16 vCPUs (AMD EPYC, Intel Xeon).", "levels of the glass in our DFT code, once with HSE06 and twice with dielectric-dependent PBE0, 6 runs (99 atoms): 195 to 486 s each on 16 vCPUs (AMD EPYC, Intel Xeon).", "melt and quench of the insulator on the channel with PET-MAD, 10 runs (226 atoms): 522 to 1,272 s each on 16 vCPUs (AMD EPYC, Intel Xeon).", "r²SCAN relaxation of the stack in our DFT code, 10 runs (226 atoms): 233 to 389 s each on 16 vCPUs (AMD EPYC, Intel Xeon)."]}